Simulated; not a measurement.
{"material": "amorphous Ge₂₆Se₇₄", "family": "selector and phase-change alloys", "design": {"base": "Se", "second": "Ge", "second_percent": 26, "third": null, "third_percent": 0, "fourth": null, "fourth_percent": 0}, "nominal_atomic_percent": {"Ge": 26.0, "Se": 74.0}, "method": "A learned potential (a NEP) cooled 6 melts of about 100 atoms (starting temperature 1200 K) at 0.7 K/ps, under 0.3 GPa, and another, PET-MAD, annealed them. r²SCAN+rVV10 then relaxed each glass's atoms and volume at 0 K. The melts were cooled under a load, which was chosen to bring six trial glasses near their measured densities. So fast a quench leaves more disorder than a real glass has, and the composition may really crystallise or unmix. VASP then calculated the cells in r²SCAN+rVV10 at one k-point, without spin. A cell counts as relaxed if no force is over 0.15 eV/Å. A learned potential proposes how the ions follow a strain or a field, and directions in which it slides are pinned. That can leave one cell's modulus a fifth too high. The moduli are Voigt's averages, an upper bound. Neighbours are counted within 0.4 Å of the sum of their covalent radii but not across four-membered rings, and their means are over the atoms. The mean bond length averages each kind of bond's median. The formation energy is from the elements' crystals and molecules, whose runs had their own cutoff and k-meshes, with no correction. The electrons' responses are plain r²SCAN's. The spectrum is of independent electrons on a finer mesh, with the empty bands raised by HSE06's shift. Tauc's line is fitted where α is 100,000 to 400,000 per cm. The index is at 1550 nm, from that spectrum alone. The index leaves out the defects' absorption, below the Tauc gap or under 0.25 eV in r²SCAN. A nearly gapless cell's index can be a fifth from the others'.", "check_against_measurements": {"summary": "Against measurements on chalcogenide films and glasses, this method's mean error, and its root-mean-square error in a change, were: density 3% low and 4% (32 cases, and 1 with no value); Young's modulus 14% low and 20% (32 cases); index 7% high and 11% (18 cases); dielectric constant κ 4% high and 24% (8 cases, and 2 with no value); Tauc gap 22% low and 29% (27 cases). Over amorphous materials of all sorts, they were 1% high and 2% for 50 bond lengths, and 1% high and 13% for 53 coordination numbers. Between like materials the Tauc gap did no better than predicting no change. There were too few cases to judge dielectric constant κ. No formation energy or thermal conductivity was compared.", "properties": {"density": {"bar": "met", "least_change_taken_as_resolved": "10%"}, "Young's modulus": {"bar": "missed, with an error in a change of 20%, against a bar of 13% and 44% for predicting no change", "least_change_taken_as_resolved": "22%"}, "refractive index": {"bar": "missed, with an error in a change of 11%, against a bar of 3.5% and 22% for predicting no change", "least_change_taken_as_resolved": "13%"}, "mean bond length": {"bar": "missed, with an error in a change of 2.7% among films, against a bar of 2% and 22% for predicting no change", "least_change_taken_as_resolved": "4%"}, "mean coordination number": {"bar": "missed, with an error in a change of 13% (15% among films), against a bar of 10% and 69% for predicting no change", "least_change_taken_as_resolved": "17%"}}, "failed": {"Tauc gap, between like materials": "an error in a change of 29%, against a bar of 9% and 24% for predicting no change"}}, "remarks": ["Tauc's line is fitted to the cells' mean r²SCAN spectrum of independent electrons, raised by that much, where α is 100,000 to 400,000 cm⁻¹."], "density_g_per_cm3": {"mean": 4.145, "standard_error": 0.024, "cells": 6}, "youngs_modulus_gpa": {"mean": 13.392, "standard_error": 0.468, "cells": 6}, "refractive_index": {"mean": 2.44, "standard_error": 0.028, "cells": 4}, "static_dielectric_constant": {"mean": 7.963, "standard_error": 0.465, "cells": 4}, "tauc_gap_ev": {"mean": 1.791, "standard_error": 0.049, "cells": 4}, "mean_coordination": {"mean": 2.52, "standard_error": 0.0, "cells": 6}, "mean_bond_length_angstrom": {"mean": 2.375, "standard_error": 0.001, "cells": 6}, "formation_energy_ev_per_atom": {"mean": -0.152, "standard_error": 0.002, "cells": 6}, "reuss_lower_bound_on_youngs_modulus_gpa": 10.385, "neighbours": {"Ge": {"Se": {"number": 4.0, "median_distance_angstrom": 2.38}}, "Se": {"Ge": {"number": 1.405, "median_distance_angstrom": 2.38}, "Se": {"number": 0.595, "median_distance_angstrom": 2.353}}}, "spectrum": {"note": "Near and below the gap it includes the defect states that so fast a quench leaves.", "photon_energy_ev": [0.8, 1.3, 1.8, 2.3, 2.8, 3.3, 3.8, 4.3, 4.8], "epsilon_2": [0.008, 0.068, 0.214, 1.156, 3.177, 5.023, 5.842, 5.128, 5.292]}, "notes_on_the_results": {"remarks": ["HSE06's highest filled and lowest empty levels at Γ, which may be a defect's, lie 2.19, 0.83, 1.76, 1.83 eV apart in the cells. It puts the six levels on each side of the gap 0.62 eV further apart, on average, than r²SCAN does.", "The cells' own indices are 2.360, 2.494, 2.454, 2.449, and those cells' mean density is 4.135 g/cm³."]}, "run_times": ["melt and quench on a learned NEP in LAMMPS, and an anneal on PET-MAD-S 1.6, 6 runs (100 atoms): 993 to 1,116 s each on 4 vCPUs (AMD EPYC).", "r²SCAN+rVV10 relaxation in VASP, 6 runs (100 atoms): 371 to 2,393 s each on 16 vCPUs (AMD EPYC, Intel Xeon).", "r²SCAN response to a field in VASP, 4 runs (100 atoms): 1,391 to 3,781 s each on 16 vCPUs (AMD EPYC, Intel Xeon).", "r²SCAN+rVV10 force constants in VASP, 4 runs (100 atoms): 448 to 1,057 s each on 16 vCPUs (AMD EPYC, Intel Xeon).", "r²SCAN+rVV10 elastic constants in VASP, 6 runs (100 atoms): 624 to 1,967 s each on 16 vCPUs (AMD EPYC, Intel Xeon).", "HSE06 levels in VASP, 4 runs (100 atoms): 123 to 212 s each on 16 vCPUs (AMD EPYC, Intel Xeon).", "r²SCAN optical spectrum in VASP, 4 runs (100 atoms): 357 to 948 s each on 16 vCPUs (AMD EPYC, Intel Xeon)."]}